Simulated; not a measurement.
{"formula": "Zn2Ti3O8", "space_group": "P6_3mc", "property": "spin–orbit splittings at the band edges", "method": {"name": "r²SCAN with spin–orbit coupling", "program": "dft", "known_error": "In our tests on 11 semiconductors with no atom heavier than tellurium, r²SCAN's split-off energies were typically 5% under the measured ones (in Carrier and Wei, arXiv:cond-mat/0403409), while its gaps are usually too narrow, and its spin splittings have had only one test against measurement (Sakano et al., arXiv:1205.3005)."}, "notes": ["The bands, and so the gap, were made self-consistent with spin–orbit coupling, with no atom moved.", "The remaining notes are on the crystal's structure and ground state.", "The gap in r²SCAN is typically 20 to 30% too narrow, by our tests."], "values": {"r²SCAN_gap_without_the_coupling_eV": 2.73, "r²SCAN_gap_with_the_coupling_eV": 2.73, "valence_top_at": "M", "conduction_bottom_at": "Γ", "valence_spin_splitting_meV": 0, "valence_spin_splitting_coefficient_α_eV_Å": "under 0.05", "conduction_spin_splitting_meV": 0}, "structure": {"cell": {"a": 5.916, "c": 9.337}, "sites": [["Zn", "2b", "1/3", "2/3", 0], ["Zn", "2b", "1/3", "2/3", 0.388], ["Ti", "6c", 0.1624, 0.8376, 0.6741], ["O", "2a", 0, 0, 0.0665], ["O", "2b", "1/3", "2/3", 0.7851], ["O", "6c", 0.1622, 0.8378, 0.2737], ["O", "6c", 0.4824, 0.5176, 0.5518]], "relaxed_in": "r²SCAN", "starting_structure": "a calculated one from the Materials Project"}, "ground_state": {"method": "r²SCAN", "program": "dft", "energy_above_hull_meV_per_atom": 42, "magnetic_order": "none"}, "notes_on_the_results": {"notes": ["Without the coupling, neither edge is a threefold level that lies clear of the other bands, so no split-off energy is given.", "Spins at the valence edge: the band's two branches lie within 1 meV of each other. Near M they have no splitting that is linear in k, or one with a coefficient under 0.05 eV Å. The fit gives about 0.007, which is too small to be resolved here.", "Spins at the conduction edge: the band's two branches lie within 1 meV of each other. At Γ the level is fourfold, or nearly, so no one linear coefficient describes it.", "The remaining notes are on the crystal's structure and ground state.", "The crystal lies 42 meV per atom above another structure of this formula, one from the Materials Project in space group P4_332."]}, "run_times": {"this_property": ["r²SCAN+SOC single point with band energies (26 atoms, 48 k-points, with a search for the band edges over many further k-points): 52 s on 16 vCPUs (AMD EPYC)."]}}